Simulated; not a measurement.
{"formula": "CdSiP2", "space_group": "I-42d", "property": "quasiparticle band gap", "method": {"name": "G₀W₀ from r²SCAN, without phonons or spin–orbit coupling, but for the values that name the coupling", "program": "dft", "known_error": "In our tests on 44 semiconductors without heavy atoms, none an oxide, G₀W₀ from r²SCAN missed the measured band gap by 0.15 eV on average, and was more often too wide."}, "notes": ["For the gap with spin–orbit coupling, each band edge is moved as the coupling moves it in r²SCAN.", "The DFT code gives the quasiparticle levels, and our own scripts extrapolate them in plane waves and k-points and interpolate them onto a denser mesh of k-points."], "values": {"band_gap_eV": 2.17, "gap_type": "direct", "valence_top_at": "Γ", "conduction_bottom_at": "Γ", "least_direct_gap_eV": 2.17, "numerical_error_eV": 0.08, "quasiparticle_weight_at_valence_top": 0.77, "quasiparticle_weight_at_conduction_bottom": 0.8, "gap_between_the_same_states_in_r²SCAN_eV": 1.6, "gap_between_the_same_states_with_bare_exchange_eV": 6.9, "band_gap_with_spin_orbit_eV": 2.17, "least_direct_gap_with_spin_orbit_eV": 2.17}, "measured": ["Measured: band gap 2.2 eV (chalcopyrite, 0 K).", "Measured: band gap 2.21 eV (chalcopyrite, 300 K, pseudodirect, undoped).", "Measured: band gap 2.2 eV (chalcopyrite, 298 K).", "Measured: smallest direct gap 2.65 eV (chalcopyrite, 293 K, thermoreflectance).", "Measured: smallest direct gap 2.75 eV (chalcopyrite, 300 K, A, B, C transitions unresolved, electroreflectance).", "Measured: smallest direct gap 2.71 eV (chalcopyrite, 90 K, thermoreflectance)."], "structure": {"cell": {"a": 5.696, "c": 10.476}, "sites": [["Cd", "4a", 0, 0, 0], ["Si", "4b", 0, 0, 0.5], ["P", "8d", 0.2963, 0.25, 0.125]], "relaxed_in": "r²SCAN", "starting_structure": "a calculated one from the Open Quantum Materials Database"}, "ground_state": {"method": "r²SCAN", "program": "dft", "energy_above_hull_meV_per_atom": 0, "band_gap_eV": 1.6, "magnetic_order": "none"}, "notes_on_the_results": {"notes": ["On 32 k-points, with the screening and the empty bands cut off at 100 eV, G₀W₀'s gap is an unconverged 1.94 eV. Extrapolating the mesh, from 16 and 32 points, changes that by +0.07 eV. Extrapolating the basis, by runs with harder PAW files and cutoffs of up to 260 eV on a coarser mesh, and by a remainder that is fitted to higher cutoffs in small cells, changes it by +0.16 eV. The numerical error is about ±0.08 eV, mostly from the k-mesh.", "Spin–orbit coupling changes r²SCAN's gap by under 0.02 eV."]}, "run_times": {"this_property": ["G₀W₀@r²SCAN quasiparticle energies with their ground state, 6 runs (8 atoms): from 26 s (4 k-points, 420 bands, 100 eV screening cutoff) to 8.5 min (4 k-points, 1,652 bands, 260 eV screening cutoff) on 4 vCPUs (Intel Xeon), summing to 16 min.", "r²SCAN single point with band energies, 2 runs (8 atoms, 75 k-points): 6 s (bands at 1 k-point) and 7 s (bands at 5 k-points) on 4 vCPUs (Intel Xeon).", "r²SCAN+SOC single point with band energies (8 atoms, 75 k-points, with a search for the band edges): 24 s on 16 vCPUs (AMD EPYC).", "Together these used 73 vCPU-minutes."]}}